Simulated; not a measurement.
{"formula": "Rb2CaNiF6", "space_group": "Fm-3m", "property": "magnetic ordering temperature, exchange couplings and magnons", "method": {"name": "r²SCAN+U (U = 2.4 eV on Ni) fit to collinear orders' energies, with a classical Monte Carlo", "program": "The DFT code and UppASD 6.0.2", "known_error": "On oxides and fluorides with a U it was mostly too low, and came within a quarter of the measured ordering temperature for 7 of 9 in our first test but only 1 of 11 in a second, where it gave 0.1 to 2 times the measured one, and it was far too high for a ferromagnetic iodide."}, "notes": ["These values belong to the calculated collinear order, which may well not be the real one, and another order would have others.", "The couplings are from the energies of collinear orders, with the relaxed crystal held. 10 runs were made, in cells of up to 40 atoms. The k-meshes have 16 to 36 points.", "The Curie–Weiss temperature is much rougher than an ordering temperature, and can have the wrong sign where couplings compete.", "A coupling's neighbours are the number of such pairs that an atom of its first site has, on average.", "With the same couplings, quantum spins S would have mean-field and Curie–Weiss temperatures (S + 1)/S times as large as these classical ones.", "With a U the couplings and magnons may still be too strong. Classical spins order too low, which can hide that in the temperature.", "The remaining notes are on the crystal's structure and ground state.", "In our tests on five chlorides and bromides, the gap in r²SCAN with a U was up to 1.5 eV too narrow. We have tested no fluoride, whose gap may be several eV too narrow.", "r²SCAN+U can choose the wrong magnetic order, or give one to a crystal that really has none."], "caution": "Some of these results are doubtful; see the notes after them.", "structure": {"cell": {"a": 8.501}, "sites": [["Rb", "8c", 0.25, 0.25, 0.25], ["Ca", "4a", 0, 0, 0], ["Ni", "4b", 0.5, 0.5, 0.5], ["F", "24e", 0.2624, 0, 0]], "relaxed_in": "r²SCAN+U (U = 2.4 eV on Ni)", "starting_structure": "a calculated one from the Alexandria database"}, "values": {"neel_temperature_K": 0.92, "mean_field_temperature_K": 1.2, "curie_weiss_temperature_K": -1.1, "model_keeps_the_order": true, "magnon_bandwidth_meV": 0.33, "mean_spins_with_what_they_induce_μB": {"Ni": 2.0}, "chief_couplings": [{"pair": "Ni–Ni", "distance_Å": 6.01, "neighbours": 12, "spins": "half opposed", "J_meV": 0.0}, {"pair": "Ni–Ni", "distance_Å": 8.5, "neighbours": 6, "spins": "opposed", "J_meV": -0.05}]}, "ground_state": {"method": "r²SCAN+U", "program": "dft", "energy_above_hull_meV_per_atom": 0, "magnetic_order": "antiferromagnetic", "kind_of_order_is_decided_in_this_method": false}, "notes_on_the_results": {"notes": ["They are fitted to E = −Σ J e·e over pairs of unit vectors, so a positive J favours parallel spins. There are 2 couplings, out to 8.5 Å, which take in those of longer bonds. The fit misses the energies by 0.00 meV per spin, where those energies span 0.33 meV per spin.", "All of one atom's couplings add up to: Ni +0.32 meV. In such a sum each counts as positive where it favours this order. In the model, parallel spins lie 0.31 meV per spin above this order, with the structure held.", "In the model this order is stable against every small turn, so no spiral, canting or other order lies lower.", "The order's stiffness depends on distant couplings, which stand in for all longer ones, so the Monte Carlo's figure is rough.", "The magnons are from linear spin-wave theory without anisotropy, and long waves travel at 0.24 km/s. But the long waves depend too much on distant couplings for that to be given as a value.", "The remaining notes are on the crystal's structure and ground state.", "The magnetic order is undecided, since the lowest states are too close to rank with confidence.", "The gap depends on the order: in r²SCAN+U and on the same k-points, another state, with a net moment of 2.0 μB per formula unit, has a gap that is 0.10 eV narrower."]}, "run_times": {"this_property": ["r²SCAN+U single point, 6 runs (spin-polarised): from 23 s (20 atoms, 32 k-points) to 52 s (40 atoms, 16 k-points) on 4 vCPUs (Intel Xeon), summing to 3.2 min.", "r²SCAN+U single point, 4 runs (40 atoms, 16 k-points, spin-polarised): 13 to 46 s each on 16 vCPUs (Intel Xeon), summing to 91 s.", "UppASD, classical Heisenberg Monte Carlo temperature scan with the model's ground state and spin waves (2 spins and 18 couplings per cell, supercells of some thousands of spins): 18 s on 16 vCPUs (AMD EPYC).", "Together these used 42 vCPU-minutes."]}}